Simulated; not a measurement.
{"formula": "Ba8NiAu2", "space_group": "C2/m", "property": "electric field gradients and quadrupole couplings", "method": {"name": "r²SCAN+rVV10", "program": "our DFT code", "known_error": "In our tests on 74 crystals, none a known magnet or with a U, 83 quadrupole couplings lay typically 10% from the measured ones, but small ones can be far off, and in four salts with nearly degenerate d orbitals Fe's Mössbauer splittings were mostly 1.6 to 3 times too large."}, "notes": ["The gradients are for atoms at rest. Vzz is the tensor's principal value of largest size. A coupling is the size of eQVzz/h, for the isotope's tabulated quadrupole moment Q (Stone, IAEA, INDC(NDS)-0833, 2021). A site's number counts its element's sites in the structure's order. The gradients are calculated with harder PAW data than usual, which can change the gradients at elements other than Au by about a tenth.", "Spin–orbit coupling is left out, which can move the gradients at and beside Au. In our tests it moved some heavy elements' by next to nothing, and Bi's in Bi₂Se₃ by over half.", "The gradient at Ni is less sure than the known error says. In our repeats of gradients over 0.3 × 10²¹ V/m² that passed our other checks, our DFT code's and VASP's sizes differed by over a quarter at 17 of 48 sites of Ni and 12 of 44 of Ir, against 4% of all others.", "The remaining notes are on the crystal's structure and ground state.", "r²SCAN+rVV10 can give a metal moments that are too large, or that the real one lacks, and can choose the wrong order."], "caution": "Some of these results are doubtful; see the notes after them.", "values": {"sites": {"Ba1": {"Vzz_1e21_V_per_m2": -3.1, "asymmetry": 0.2, "isotope": "137Ba", "quadrupole_coupling_size_MHz": 17.7, "highest_NQR_line_MHz": 8.91}, "Ba2": {"Vzz_1e21_V_per_m2": -3.66, "asymmetry": 0.75, "isotope": "137Ba", "quadrupole_coupling_size_MHz": 20.9, "highest_NQR_line_MHz": 11.4}, "Ba3": {"Vzz_1e21_V_per_m2": 4.17, "asymmetry": 0.89, "isotope": "137Ba", "quadrupole_coupling_size_MHz": 23.8, "highest_NQR_line_MHz": 13.4}, "Ni": {"Vzz_1e21_V_per_m2": 2.08, "asymmetry": 0.42, "isotope": "61Ni", "quadrupole_coupling_size_MHz": 8.13, "highest_NQR_line_MHz": 4.18}}}, "structure": {"cell": {"a": 15.089, "b": 9.204, "c": 7.815, "beta": 91.56}, "sites": [["Ba", "4i", 0.12, 0, 0.3141], ["Ba", "4i", 0.3661, 0, 0.6543], ["Ba", "8j", 0.1196, 0.241, 0.8415], ["Ni", "2a", 0, 0, 0], ["Au", "4i", 0.2565, 0, 0.0002]], "relaxed_in": "r²SCAN+rVV10", "starting_structure": "a calculated one from the Alexandria database"}, "ground_state": {"method": "r²SCAN+rVV10", "program": "our DFT code", "energy_above_hull_meV_per_atom": 52, "magnetic_order": "ferromagnetic", "kind_of_order_is_decided_in_this_method": false}, "notes_on_the_results": {"notes": ["The run for the nuclei lost most of the crystal's weak moments, so its values aren't those of the magnetic state.", "At Au, a coarser mesh of k-points changes the gradient by 8%.", "By Löwdin's projections, Au's d orbitals hold 9.68 electrons, and dxy + dx²−y² − (dxz + dyz)/2 − dz² is 0.00, with z along the axis of Vzz. These counts move charge from anions to cations, so they compare only between sites with like neighbours, and to about 0.03 electron. A positive imbalance makes Vzz more positive, but uneven p orbitals, which aren't counted, often outweigh it.", "At Ba1, Ba2, Ba3 and Ni, a coarser mesh of k-points may change the gradient by up to a quarter, or by 0.04 × 10²¹ V/m² where it is small.", "Where the asymmetry is near 1, Vzz's sign and axis say little.", "The remaining notes are on the crystal's structure and ground state.", "The magnetic order is undecided, since no order with opposed spins was tried."]}, "run_times": {"this_property": ["Our DFT code, r²SCAN+rVV10 single point with electric field gradients, 2 runs (11 atoms, spin-polarised, 800 eV cutoff): 7.8 min (192 k-points) and 25 min (360 k-points) on 16 vCPUs (AMD EPYC).", "Our DFT code, r²SCAN+rVV10 single point (11 atoms, 192 k-points, spin-polarised): 15 min on 16 vCPUs (AMD EPYC).", "Together these used 13 vCPU-hours."]}}